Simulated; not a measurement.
{"formula": "Ba2Gd(BO3)2Cl", "space_group": "P2_1/m", "property": "lattice thermal conductivity", "of": {"temperature_K": 300}, "method": {"name": "the phonons' Boltzmann equation with three-phonon, four-phonon and isotope scattering but none by spins, and wave-like tunnelling between branches, on forces from r²SCAN", "program": "The DFT code, phono3py 4.13 and FourPhonon 1.3, with our own scripts for the force constants", "known_error": "In our test of r²SCAN near 300 K on 7 crystals with such strongly damped phonons, it was typically a factor of 1.4 from the measured value, and mostly too low. None of those was a metal or a magnet, or held hydrogen."}, "notes": ["The crystal is taken as perfectly ordered, and any mixing of its elements on one kind of site, as in a solid solution, would usually lower the conductivity, and greatly if their masses differ widely.", "The conductivity is a mean over directions, for the perfect lattice as it is at 0 K, whether or not that survives to this temperature.", "The force constants were fitted to the forces in 70 randomly displaced supercells, with Born charges found by perturbation theory with PBEsol, on the crystal as relaxed in that.", "The forces are those of the antiferromagnetic state that was calculated, at 0 K. Heat that the spins carry is left out, and so is their scattering of phonons. That scattering would lower the lattice's part, above all where the spins are disordered. In our test at 300 K, MnF₂, MnO and MnTe, and NiO and Fe₂O₃ with a U, came out at 0.7 to 1.4 times their measured conductivities, but Cr₂O₃ at 3.4 times.", "The strongest bonds set the cubic forces' share, which says little of a loosely held atom.", "The carriers' medians are weighted by the heat that each mode carries, and that of the free path needn't be the product of the other two. These medians follow whichever modes still carry the heat, so more scattering can raise them.", "Branches are counted from the lowest at each wavevector.", "The phonons' mesh has 315 wavevectors, and a listed mode's share of the heat is that of all its equivalent wavevectors together. The modes nearest Γ also stand for the longer waves that the mesh misses, so their shares, and those of the lowest frequencies, depend on the mesh.", "Tunnelling between branches is in the conductivity, and is left out of the shares of the heat and of the medians.", "An element's sites are numbered in the order in which the structure lists them.", "The heat capacity and the diffusivity too are the vibrations' alone.", "Wavevectors q are in the reciprocal axes of the conventional cell.", "The remaining notes are on the crystal's structure and ground state.", "The gap in r²SCAN is typically 20 to 30% too narrow, by our tests.", "r²SCAN can choose the wrong magnetic order, or give one to a crystal that really has none."], "caution": "Some of these results are doubtful; see the notes after them.", "values": {"conductivity_W_per_m_K": 1.2, "conductivity_by_axis_W_per_m_K": {"a": 1.3, "b": 1.3, "c": 1.0}, "principal_conductivities_W_per_m_K": [0.93, 1.3, 1.4], "isotopically_pure_conductivity_W_per_m_K": 1.2, "conductivity_in_100_nm_grains_W_per_m_K": 1.0, "conductivity_by_axis_within_one_100_nm_grain_W_per_m_K": {"a": 1.1, "b": 1.1, "c": 0.82}, "frequency_below_which_heat_is_carried_in_100_nm_grains_cm-1": {"50%": 46, "90%": 252}, "percent_of_heat_by_the_lowest_three_branches_in_100_nm_grains": 56, "lattice_thermal_diffusivity_mm2_per_s": 0.66, "isochoric_heat_capacity_MJ_per_m3_K": 1.84, "heat_carriers": {"median_free_path_nm": 13, "median_speed_km_per_s": 2.1, "median_lifetime_ps": 5.1, "percent_of_heat_capacity_that_carries_half_the_heat": 0.61}, "frequency_below_which_heat_is_carried_cm-1": {"50%": 40, "90%": 207}, "percent_of_heat_by_frequency_cm-1": {"0 to 50": 63, "50 to 100": 18, "100 to 150": 7, "150 to 200": 2, "200 to 250": 2, "250 to 300": 3, "over 300": 5}, "percent_of_heat_by_branch": {"1": 22, "2": 24, "3": 18, "4": 4, "5": 5, "6": 1, "7 to 72": 26}, "modes_that_carry_the_most_heat": [{"branch": 3, "at": "q = (0, 0, 1/5)", "equivalent_wavevectors": 2, "frequency_cm-1": 24, "speed_km_per_s": 4.1, "lifetime_ps": 24, "percent_of_heat": 4.5}, {"branch": 1, "at": "q = (0, 0, 1/5)", "equivalent_wavevectors": 2, "frequency_cm-1": 13, "speed_km_per_s": 2.1, "lifetime_ps": 71, "percent_of_heat": 3.6}, {"branch": 3, "at": "q = (0, 1/9, 0)", "equivalent_wavevectors": 2, "frequency_cm-1": 36, "speed_km_per_s": 4.8, "lifetime_ps": 10, "percent_of_heat": 3.4}, {"branch": 2, "at": "q = (0, 1/9, 1/5)", "equivalent_wavevectors": 4, "frequency_cm-1": 24, "speed_km_per_s": 2.8, "lifetime_ps": 19, "percent_of_heat": 3.3}, {"branch": 2, "at": "q = (0, 1/9, 0)", "equivalent_wavevectors": 2, "frequency_cm-1": 22, "speed_km_per_s": 3.1, "lifetime_ps": 23, "percent_of_heat": 3.1}, {"branch": 3, "at": "q = (1/7, 0, 0)", "equivalent_wavevectors": 2, "frequency_cm-1": 40, "speed_km_per_s": 4.6, "lifetime_ps": 9.3, "percent_of_heat": 3.0}, {"branch": 2, "at": "q = (1/7, 0, 0)", "equivalent_wavevectors": 2, "frequency_cm-1": 19, "speed_km_per_s": 2.7, "lifetime_ps": 23, "percent_of_heat": 2.7}, {"branch": 1, "at": "q = (1/7, 0, 0)", "equivalent_wavevectors": 2, "frequency_cm-1": 16, "speed_km_per_s": 2.1, "lifetime_ps": 37, "percent_of_heat": 2.6}], "heat_capacity_weighted_anharmonic_linewidth_percent_of_frequency": 4.5, "cubic_forces_at_classical_thermal_displacements_percent_of_harmonic": 14, "four_phonon_percent_of_heat_carrying_phonons_scattering": 15, "tunnelling_percent_of_conductivity": 25}, "structure": {"cell": {"a": 6.478, "b": 5.336, "c": 11.384, "beta": 95.91}, "sites": [["Ba", "2e", 0.0939, 0.25, 0.2084], ["Ba", "2e", 0.3413, 0.25, 0.5735], ["Gd", "2e", 0.3461, 0.25, 0.9114], ["B", "2e", 0.6249, 0.25, 0.2778], ["B", "2e", 0.7894, 0.25, 0.9246], ["O", "2e", 0.4748, 0.25, 0.3545], ["O", "2e", 0.9902, 0.25, 0.9023], ["O", "4f", 0.2893, 0.5292, 0.7584], ["O", "4f", 0.3227, 0.5306, 0.0673], ["Cl", "2e", 0.8497, 0.25, 0.5848]], "relaxed_in": "r²SCAN", "starting_structure": "a calculated one from the Materials Project"}, "ground_state": {"method": "r²SCAN", "program": "dft", "energy_above_hull_meV_per_atom": 0, "magnetic_order": "antiferromagnetic"}, "notes_on_the_results": {"notes": ["The direction of the lowest principal value lies 22° from the normal to a and b.", "The conductivity would be 14% higher without four-phonon scattering, and unchanged in the relaxation-time approximation.", "Our own correction for the longest sound waves, which phono3py's mesh samples poorly, gives 12% of the conductivity.", "The grains' walls are taken to scatter every phonon. The conductivity in grains includes 0.31 W/(m K) of tunnelling, which was calculated again with the walls' scattering added to the modes' widths. The values by axis within one grain include tunnelling.", "Tunnelling isn't calculated again for the mean values without four-phonon scattering and with one isotope of each element, but is held at 0.30 W/(m K).", "By the fitted force constants, the lowest optical mode at Γ is 49 cm⁻¹, moving the atoms mostly along a, with 53% of its kinetic energy on Ba (46% on Ba2), 22% on Gd and 15% on Cl; and the lowest mode of the waves that double the cell, at q = (0, 0, 1/2), is 27 cm⁻¹, moving the atoms mostly along b, with 43% of its kinetic energy on Ba (41% on Ba1), 36% on Gd and 17% on O. Under 40 cm⁻¹ the fit can be off by tens of cm⁻¹, and can hide a weak instability. A mode can be low because its atoms are heavy, so these shares needn't show which atom is held most loosely.", "At 300 K its phonons are strongly damped. Heat then also shifts their frequencies, which is left out, and can change the value by a third or more.", "A separate calculation of its harmonic spectrum, by frozen waves, found no imaginary mode at its own wavevectors."]}, "run_times": {"this_property": ["Drawing of randomly displaced supercells: 2 s on 4 vCPUs (Intel Xeon).", "r²SCAN single point, 74 runs (spin-polarised): from 15 s (72 atoms, 2 k-points) to 86 s (120 atoms, 6 k-points) on 16 vCPUs (AMD EPYC), summing to 41 min.", "PBEsol single point (24 atoms, 24 k-points, spin-polarised): 24 s on 4 vCPUs (AMD EPYC).", "PBEsol single point (24 atoms, 108 k-points, spin-polarised): 26 s on 16 vCPUs (AMD EPYC).", "PBEsol relaxation (24 atoms, 24 k-points, spin-polarised, 7 steps): 27 s on 16 vCPUs (AMD EPYC).", "PBEsol single point with band energies, 3 runs (24 atoms, 108 k-points, spin-polarised): from 33 s (bands at 20 k-points) to 36 s (bands at 27 k-points) on 16 vCPUs (AMD EPYC), summing to 1.7 min.", "PBEsol DFPT permittivity and Born charges with their ground state (24 atoms, 24 k-points, further k-points of its own for the field's response, spin-polarised): 1.7 min on 16 vCPUs (AMD EPYC).", "phono3py and FourPhonon, phonon Boltzmann transport with three-phonon scattering and randomly sampled four-phonon processes, after a fit of force constants to given forces (24 atoms, 315 three-phonon q-points): 12 min on 16 vCPUs (Intel Xeon).", "Together these used 15 vCPU-hours."]}}